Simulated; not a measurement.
{"formula": "Sr2CaWN4", "space_group": "Pmn2_1", "property": "Pockels effect", "method": {"name": "r²SCAN perturbation theory for χ⁽²⁾, the Raman tensors, the Born charges and the vibrations at Γ, in a clamped cell at 0 K and at low optical frequency", "program": "The DFT code, with our own scripts for combining those by Veithen, Gonze and Ghosez's formula", "known_error": "In our tests on ten bulk crystals with gaps over 1.5 eV in r²SCAN, a main entry was typically 16% from the measured one and 0.6 to 1.3 times it, but three or four times off against films of AlN and GaN, and other entries were rougher."}, "notes": ["r is in Voigt's notation, with x, y and z along a, b and c. Symmetry gives the entries that aren't listed, and all change sign in the inverted crystal.", "Each largest value is over all polarisations of the light and directions of the field. The field's sense, which isn't given, is the one that makes r positive, and its parts' signs follow that.", "A field E changes the refractive index n by −n³rE/2.", "The values leave out spin–orbit coupling.", "The remaining notes are on the crystal's structure and ground state.", "The gap in r²SCAN is typically 20 to 30% too narrow, by our tests."], "caution": "The crystal's structure or ground state is in some doubt; see the notes after the results.", "structure": {"cell": {"a": 7.669, "b": 6.862, "c": 5.637}, "sites": [["Sr", "4b", 0.2443, 0.1762, 0], ["Ca", "2a", 0, 0.3563, 0.4923], ["W", "2a", 0, 0.6703, 0.9682], ["N", "2a", 0, 0.4103, 0.0739], ["N", "2a", 0, 0.6605, 0.6416], ["N", "4b", 0.2099, 0.8042, 0.044]], "relaxed_in": "r²SCAN", "starting_structure": "a calculated one from the Alexandria database"}, "values": {"largest_r_pm_per_V": 3.64, "largest_n3r_pm_per_V": 37.0, "largest_n3r_over_the_permittivity_along_the_field_pm_per_V": 3.24, "of_the_largest_r": {"light_polarised": "along c", "field": "along c", "electrons_part_pm_per_V": 1.39, "ions_part_pm_per_V": 2.25, "clamped_permittivity_along_the_field": 11.4, "vibrations_that_give_most": [{"frequency_cm-1": 150, "part_pm_per_V": 1.68, "kinetic_energy": "58% on Sr and 31% on W"}, {"frequency_cm-1": 244, "part_pm_per_V": 0.6, "kinetic_energy": "52% on Ca, 30% on Sr and 14% on N"}, {"frequency_cm-1": 718, "part_pm_per_V": -0.39, "kinetic_energy": "92% on N"}]}, "r_pm_per_V": {"r33": 3.64, "r13": -1.84, "r23": -1.84, "r51": -1.28, "r42": -0.99}, "electrons_parts_pm_per_V": {"r33": 1.39, "r13": -0.9, "r23": -0.89, "r51": -0.9, "r42": -0.86}, "ions_parts_pm_per_V": {"r33": 2.25, "r13": -0.94, "r23": -0.95, "r51": -0.38, "r42": -0.13}, "refractive_indices_for_light_polarised": {"along a": 2.162, "along b": 2.128, "along c": 2.166}}, "ground_state": {"method": "r²SCAN", "program": "dft", "energy_above_hull_meV_per_atom": 55, "magnetic_order": "none"}, "notes_on_the_results": {"notes": ["The electrons' response keeps r²SCAN's own gap, which is about 2.5 eV on its k-mesh, though a mesh can miss the band edges. The cell is clamped, as above its acoustic resonances, so the part that a piezoelectric strain adds is left out.", "The product n³r is largest for about the same light and field as r.", "The ratio of n³r to the clamped permittivity along the field is largest for about the same light and field as r.", "The remaining notes are on the crystal's structure and ground state.", "In a separate calculation of its elastic constants at 0 K, a strain lowered the structure's energy, so it came out mechanically unstable. These values are for it undistorted."]}, "run_times": {"this_property": ["r²SCAN DFPT Raman tensors and χ⁽²⁾ with their ground state (16 atoms, 48 k-points, further k-points of its own for the field's response): 54 s on 16 vCPUs (AMD EPYC).", "r²SCAN DFPT Γ-point phonons, permittivity and Born charges with their ground state (16 atoms, 48 k-points, further k-points of its own for the field's response): 1.8 min on 16 vCPUs (Intel Xeon).", "Together these used 42 vCPU-minutes."]}}